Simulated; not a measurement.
{"formula": "Sr5TaN4F2", "space_group": "Amm2", "property": "electric field gradients and quadrupole couplings", "method": {"name": "r²SCAN", "program": "dft", "known_error": "In our tests on 74 crystals, none a known magnet or with a U, 83 quadrupole couplings lay typically 10% from the measured ones, but small ones can be far off, and in four salts with nearly degenerate d orbitals Fe's Mössbauer splittings were mostly 1.6 to 3 times too large."}, "notes": ["The gradients are for atoms at rest. Vzz is the tensor's principal value of largest size. A coupling is the size of eQVzz/h, for the isotope's tabulated quadrupole moment Q (Stone, IAEA, INDC(NDS)-0833, 2021). A site's number counts its element's sites in the structure's order.", "Spin–orbit coupling is left out, which can move the gradients at and beside Ta. In our tests it moved some heavy elements' by next to nothing, and Bi's in Bi₂Se₃ by over half.", "The gradients are those of the magnetic state, whose order, uneven filling of the orbitals or slight distortion can give a site a gradient or an asymmetry that the structure's symmetry forbids. Where it makes a site's atoms differ, the largest is given. An NQR line leaves out the hyperfine field of that order, which would split it.", "The remaining notes are on the crystal's structure and ground state.", "r²SCAN can choose the wrong magnetic order, or give one to a crystal that really has none."], "caution": "Some of these results are doubtful; see the notes after them.", "values": {"sites": {"Sr1": {"Vzz_1e21_V_per_m2": -10.3, "asymmetry": 0.9, "isotope": "87Sr", "quadrupole_coupling_size_MHz": 75.6, "highest_NQR_line_MHz": 11.7}, "Sr2": {"Vzz_1e21_V_per_m2": -7.22, "asymmetry": 0.56, "isotope": "87Sr", "quadrupole_coupling_size_MHz": 53.3, "highest_NQR_line_MHz": 8.65}, "Ta": {"Vzz_1e21_V_per_m2": 1.05, "asymmetry": 0.6, "isotope": "181Ta", "quadrupole_coupling_size_MHz": 80.3, "highest_NQR_line_MHz": 16.6}, "N1": {"Vzz_1e21_V_per_m2": 2.02, "asymmetry": 0.93, "Vzz_axis": "along b", "isotope": "14N", "quadrupole_coupling_size_MHz": 0.996, "highest_NQR_line_MHz": 0.978}, "N2": {"Vzz_1e21_V_per_m2": -1.61, "asymmetry": 0.75, "Vzz_axis": "at 21° to its shortest bond (to Ta)", "isotope": "14N", "quadrupole_coupling_size_MHz": 0.795, "highest_NQR_line_MHz": 0.746}, "F": {"Vzz_1e21_V_per_m2": -1.62, "asymmetry": 0.38}}}, "structure": {"cell": {"a": 7.378, "b": 10.081, "c": 6.092}, "sites": [["Sr", "2a", 0, 0, 0], ["Sr", "8f", 0.2716, 0.1767, 0.4972], ["Ta", "2b", 0.5, 0, 0.0067], ["N", "4c", 0.287, 0, 0.1982], ["N", "4e", 0.5, 0.1597, 0.8194], ["F", "4d", 0, 0.2266, 0.7988]], "relaxed_in": "r²SCAN", "starting_structure": "a calculated one from the Alexandria database"}, "ground_state": {"method": "r²SCAN", "program": "dft", "energy_above_hull_meV_per_atom": 72, "magnetic_order": "ferromagnetic", "kind_of_order_is_decided_in_this_method": false}, "notes_on_the_results": {"notes": ["By Löwdin's projections, N1's p orbital along the axis of Vzz holds 1.38 electrons, and the two across it 1.42 each on average; N2's p orbital along the axis of Vzz holds 1.42 electrons, and the two across it 1.41 each on average. These counts move charge from anions to cations, so they compare only between sites with like neighbours, and to about 0.03 electron. In our tests an imbalance of under 0.2 electron followed the gradient poorly.", "Where the asymmetry is near 1, Vzz's sign and axis say little.", "The remaining notes are on the crystal's structure and ground state.", "The magnetic order is undecided, since a rougher run with opposed spins, which are slight within the atomic spheres, ended near or below parallel spins and wasn't followed up.", "In r²SCAN, a gap as narrow as this crystal's is often half the real one, or less."]}, "run_times": {"this_property": ["r²SCAN single point with electric field gradients (12 atoms, 180 k-points, spin-polarised): 75 s on 4 vCPUs (AMD EPYC).", "r²SCAN single point (12 atoms, 180 k-points, spin-polarised): 99 s on 4 vCPUs (AMD EPYC).", "Together these used 12 vCPU-minutes."]}}